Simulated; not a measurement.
{"formula": "CaZr(AsO4)2", "space_group": "I-4m2", "property": "elastic stiffness", "method": {"name": "r²SCAN, from the stresses under strains of about 1% with the atoms relaxed, at 0 K", "program": "dft", "known_error": "In our tests of r²SCAN on semiconductors and insulators without moments, the bulk modulus was typically 6% from the measured one (167 crystals), and the shear modulus 4%, mostly too high (57)."}, "notes": ["The constants are the independent ones, in Voigt's notation, with x along a and y in the plane of a and b.", "The first three moduli are a polycrystal's, as Hill's means of Reuss's and Voigt's bounds, and they give the sound speeds and the Debye temperature. The hydrostatic bulk modulus is a single crystal's, in the limit of zero pressure. The minimum conductivity is Cahill's estimate of what vibrations alone would carry in the same solid fully disordered, at high temperature, and isn't the crystal's.", "An elastically stable crystal can still have unstable vibrations.", "The remaining notes are on the crystal's structure and ground state.", "The gap in r²SCAN is typically 20 to 30% too narrow, by our tests."], "values": {"bulk_modulus_GPa": 148, "shear_modulus_GPa": 66.1, "young_modulus_GPa": 173, "poisson_ratio": 0.31, "elastically_stable": true, "elastic_constants_GPa": {"C11": 258, "C12": 46.8, "C13": 98.0, "C33": 365, "C44": 69.7, "C66": 24.9}, "density_g_per_cm3": 4.58, "hydrostatic_bulk_modulus_GPa": 143, "bulk_modulus_bounds_GPa": [143, 152], "shear_modulus_bounds_GPa": [56.7, 75.5], "universal_anisotropy_index": 1.7, "bulk_over_shear_modulus": 2.23, "young_moduli_along_x_y_z_GPa": [230, 230, 303], "linear_compressibilities_along_x_y_z_per_TPa": [2.9, 2.9, 1.18], "longitudinal_sound_speed_km_per_s": 7.18, "transverse_sound_speed_km_per_s": 3.8, "mean_sound_speed_km_per_s": 4.25, "debye_temperature_K": 547, "minimum_lattice_thermal_conductivity_W_per_m_K": 1.5}, "structure": {"cell": {"a": 6.945, "c": 6.153}, "sites": [["Ca", "2a", 0, 0, 0], ["Zr", "2c", 0, 0.5, 0.25], ["As", "2b", 0, 0, 0.5], ["As", "2d", 0, 0.5, 0.75], ["O", "8i", 0.1916, 0, 0.6693], ["O", "8i", 0.3234, 0, 0.0622]], "relaxed_in": "r²SCAN", "starting_structure": "a calculated one, made by putting other elements into a structure from the Materials Project or the Crystallography Open Database and relaxing it with the learned potential PET-OMat"}, "ground_state": {"method": "r²SCAN", "program": "dft", "energy_above_hull_meV_per_atom": 9, "magnetic_order": "none"}, "run_times": {"this_property": ["r²SCAN relaxation in a fixed cell for the elastic constants, 2 runs (12 atoms, 5×5×5 k-mesh, 6 steps): 17 to 18 s each on 16 vCPUs.", "r²SCAN relaxation in a fixed cell for the elastic constants, 2 runs (12 atoms, 5×5×5 k-mesh, 4 steps): 16 to 29 s each on 4 vCPUs.", "Together these used 12 vCPU-minutes."]}}